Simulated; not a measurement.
{"formula": "Y4GaCSb", "space_group": "Cmcm", "property": "Bader charges", "method": {"name": "r²SCAN, with Bader's analysis of the density", "program": "our DFT code", "known_error": "In our tests on over 100 crystals, our DFT code's and VASP's mean charges of an element differed by 0.01 e in the median, and by about 0.3 e at most, in perchlorates, where our DFT code's match a calculation with all the electrons."}, "notes": ["Sites are numbered by element in the order of the structure's list, and are given only where an element's atoms differ by 0.05 e or more.", "A Bader charge is not an oxidation state: in a salt it's usually smaller, and in an alloy it also counts how the atoms share the space.", "Our own script averages the atoms' charges, and gives any maximum of the density on a bond between two like atoms of a non-metal or metalloid to those atoms.", "Electrons between the atoms, as in an electride, count as an atom's unless the density has a maximum there.", "The values leave out spin–orbit coupling."], "structure": {"cell": {"a": 6.717, "b": 15.567, "c": 6.722}, "sites": [["Y", "4c", 0, 0.0817, 0.25], ["Y", "4c", 0, 0.4087, 0.25], ["Y", "8d", 0.25, 0.25, 0], ["Ga", "4c", 0, 0.8845, 0.25], ["C", "4c", 0, 0.2508, 0.25], ["Sb", "4c", 0, 0.6083, 0.25]], "relaxed_in": "r²SCAN", "starting_structure": "a calculated one from the Alexandria database"}, "values": {"mean_charges_e": {"Y": 1.63, "Ga": -2.24, "C": -2.29, "Sb": -2.01}, "charges_of_unlike_sites_e": {"Y1": 1.66, "Y2": 1.66, "Y3": 1.61}, "mean_basin_volumes_Å3": {"Y": 17.4, "Ga": 42.8, "C": 18.0, "Sb": 45.5}}, "ground_state": {"method": "r²SCAN", "program": "our DFT code", "energy_above_hull_meV_per_atom": 28, "magnetic_order": "none"}, "run_times": {"this_property": ["Our DFT code, r²SCAN single point with Bader charges (14 atoms, 288 k-points): 16 s on 16 vCPUs (AMD EPYC)."]}}